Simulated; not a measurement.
{"formula": "CsV3O6(SeO3)2", "space_group": "P6_3", "property": "surface energy and band edges", "of": {"face": "(1 0 -1 3)", "terminations": ["O (out of VO6), with VSe (out of VSe2) at 0.39 Å, 2 O at 0.63 Å, 2 O (out of O5Se) at 0.79 Å, VO2 at 1.87 Å, O2Se (out of O3Se) at 2.05 Å, CsVO2 (out of CsVO3) at 2.18 Å, VO4 (out of VO6) at 3.18 Å, 2 O at 3.46 Å, VSe2 at 3.68 Å, 2 O at 3.93 Å, 5 O (out of O5Se) at 4.13 Å and V at 4.62 Å beneath it as cut", "O, with Se (out of O5Se) at 0.22 Å, 2 O (out of VO6) at 1.24 Å, O (out of CsVO3) at 2.26 Å, O (out of O3Se) at 2.37 Å, CsV at 2.81 Å, V at 3.11 Å, O at 3.30 Å, O3Se (out of O5Se) at 3.56 Å, Se (out of VSe2) at 4.07 Å, 2 O at 4.27 Å, VO5 (out of VO6) at 4.57 Å and CsVO3 at 5.55 Å beneath it as cut"]}, "method": {"name": "r²SCAN on a slab", "program": "dft"}, "notes": ["The cut isn't flat, but goes round some atoms.", "The slab's two sides differ, so its energy and stress are their means, and any pair of numbers is in the order of the terminations.", "The slab is bare and stoichiometric. A learned potential (PET-OMat) chose its cut.", "The remaining notes are on the crystal's structure and ground state.", "In a chromate or an alkali metal's vanadate, the gap in r²SCAN can be too wide, as four were by 15 to 23% in our tests."], "caution": "Some of these results are doubtful; see the notes after them.", "values": {"mean_surface_energy_J_per_m2": null, "ionisation_energy_eV": null, "electron_affinity_eV": null}, "structure": {"cell": {"a": 7.124, "c": 11.732}, "sites": [["Cs", "2b", "1/3", "2/3", -0.0063], ["V", "6c", 0.1225, 0.3331, 0.3115], ["Se", "2a", 0, 0, 0.0942], ["Se", "2b", "1/3", "2/3", 0.5323], ["O", "6c", 0.0819, 0.5377, 0.2856], ["O", "6c", 0.1164, 0.8663, 0.1572], ["O", "6c", 0.121, 0.8704, 0.8426], ["O", "6c", 0.1995, 0.7834, 0.471]], "relaxed_in": "r²SCAN", "starting_structure": "a measured one from the Crystallography Open Database", "slab": {"atoms": 216, "thickness_A": 19.8, "surface_cell": {"a": 7.12, "b": 22.2, "gamma": 80.8}}}, "ground_state": {"method": "r²SCAN", "program": "dft", "energy_above_hull_meV_per_atom": 0, "magnetic_order": "none"}, "notes_on_the_results": {"notes": ["As cut, the slab has an electric field inside, from a polar cut or from charge that passes between its sides, and it wasn't relaxed. Another termination of this face needn't have one. Such a field tilts a slab's levels, and makes its energy depend on its thickness. So its figures are unreliable, and none is given as a value.", "The cut breaks 10.2 Cs–O (3.12 to 3.67 Å) and 3.8 V–O (1.92 to 2.15 Å) bonds per nm², besides 4.5 Cs–O (3.76 Å) contacts, for the two new faces together."], "on_the_method": {"known_error": "None applies, since it gives no value."}}, "run_times": {"this_property": ["The learned potential PET-OMat, first guess at the structure, which DFT may not use (36 atoms): 11 s on 4 vCPUs (Intel Xeon).", "The learned potential PET-OMat, screening and relaxations of candidate slabs, 8 runs: from 9 s (at most 128 atoms) to 14 min (at most 200 atoms, 8 faces) on 16 vCPUs, summing to 37 min.", "r²SCAN single point, 17 runs: from 14 s (72 atoms, 4 k-points, cell with vacuum) to 16 min (144 atoms, 24 k-points, cell with vacuum) on 16 vCPUs, summing to 41 min.", "r²SCAN single point, 5 runs (36 atoms): from 38 s (3×3×3 k-mesh) to 85 s (36 k-points) on 4 vCPUs (Intel Xeon), summing to 4.9 min.", "r²SCAN single point, 3 runs (cell with vacuum): from 7.2 min to 20 min (both of those: 216 atoms, 24 k-points) on 32 vCPUs, summing to 44 min.", "r²SCAN relaxation in a fixed cell, 8 runs (cell with vacuum): from 80 s (108 atoms, 6 k-points, 8 steps) to 6.4 min (144 atoms, 12 k-points, 5 steps) on 16 vCPUs, summing to 26 min.", "r²SCAN single point with band energies, 2 runs (108 atoms, 6 k-points, bands at 14 k-points, cell with vacuum): 84 s to 2.2 min each on 16 vCPUs.", "r²SCAN single point with band energies, 2 runs (36 atoms, bands at 1 k-point): 38 s (18 k-points) and 43 s (32 k-points) on 4 vCPUs (Intel Xeon).", "HSE06 single point with band energies (36 atoms, 32 k-points, bands at 1 k-point): 45 s on 16 vCPUs (AMD EPYC).", "HSE06 single point, 2 runs (72 atoms, 4 k-points, cell with vacuum): 80 s to 2.2 min each on 16 vCPUs (AMD EPYC).", "Together these used 54 vCPU-hours.", "These runs were for 8 cuts of its faces together."]}}